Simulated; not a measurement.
{"formula": "Ir3Pt", "space_group": "R-3m", "property": "optical response and colour of a metal", "method": {"name": "r²SCAN", "program": "dft", "known_error": "In our tests on 21 metals, its reflectance near 633 nm missed the measured one by 4 percentage points in the median, but by 19 to 28 in copper, TiN and AuAl₂, and in an earlier test by 38 in VN."}, "notes": ["The spectrum is that of independent particles, without local fields or spin–orbit coupling. The free electrons' damping isn't calculated, but taken as 0.1 eV. The transitions between bands are smeared by 0.1 eV, and their lifetimes, which would smooth peaks and dips, are left out.", "A reflectance is a flat surface's at normal incidence, and the colour is that of its mirror reflection in daylight. They and ε are means over polarisations. The film is free-standing and has that mean ε, and the sunlight is AM1.5G. The sphere is far smaller than the wavelength, and a value for a range is a mean over photon energy.", "The lowest plasmon is taken as the first energy at which ε₁ rises through zero with an ε₂ under 2, or under 5 if that zero is sharp."], "caution": "The crystal's structure or ground state is in some doubt; see the notes after the results.", "structure": {"cell": {"a": 2.736, "c": 26.802}, "sites": [["Ir", "3a", 0, 0, 0], ["Ir", "6c", 0, 0, 0.2521], ["Pt", "3b", 0, 0, 0.5]], "relaxed_in": "r²SCAN", "starting_structure": "a calculated one from the Alexandria database"}, "values": {"unscreened_plasma_energy_of_free_electrons_eV": 8.29, "least_unscreened_plasma_energy_over_polarisations_eV": 7.27, "polarisation_of_plasmon_and_onset": "across c", "lowest_plasmon_eV": null, "interband_onset_eV": null, "reflectance_percent": {"450 nm": 75, "550 nm": 75, "633 nm": 77, "650 nm": 77}, "permittivity_at_633_nm": {"ε1": -26, "ε2": 32}, "interband_ε2": {"0.5 eV": 251, "0.75 eV": 136, "1 eV": 60, "1.25 eV": 45, "1.5 eV": 34, "2 eV": 30, "3 eV": 16, "5 eV": 5.8}, "plasmonic_quality_−ε1/ε2_at_633_nm": 0.82, "colour_CIELAB": {"L*": 90, "a*": 0, "b*": 1, "C*": 1}, "sunlight_absorbed_by_an_opaque_piece_percent": 19, "daylight_through_a_10_nm_film_percent": 11, "width_of_hyperbolic_range_eV": 0.0, "absorption_of_a_small_sphere_in_water_um2_per_um3": {"400 to 700 nm": 7.6, "700 to 1350 nm": 1.6}, "mean_interband_ε2_from_800_to_2500_nm": 93}, "ground_state": {"method": "r²SCAN", "program": "dft", "energy_above_hull_meV_per_atom": 35, "magnetic_order": "none"}, "notes_on_the_results": {"notes": ["The free electrons' plasma energy is 8.29 eV (8.8 across c and 7.3 along c). The plasmon is given for light polarised across c, where the crystal conducts best. That polarisation's ε₁ first rises through zero at 7.61 eV, but with an ε₂ of 3.0 that is too damped to count as a plasmon. With such a loss a zero counts only if its width is under a fifth of its energy, and this one's width is 2.03 eV. That polarisation has no plasmon up to 24 eV.", "For light polarised across c, the ε₂ of the transitions between bands is already over 1 at 0.3 eV, the lowest energy that is looked at, so no onset is given.", "At 633 nm, depending on the polarisation, it reflects 76% across c and 79% along c, a contrast of 3 points.", "The absorption of a small sphere of it in water has no strong, clear peak between 0.5 and 5 eV, but rises to 54 μm² per μm³ by 5 eV. The sphere's plasmon needs ε₁ near −3.5 and a small ε₂.", "The remaining notes are on the crystal's structure and ground state.", "Learned potentials relaxed some other structures of this formula and put them higher, and DFT didn't calculate them, so one may still be lower."]}, "run_times": {"this_property": ["r²SCAN single point with independent-particle optics (4 atoms, 1,024 k-points, 77 bands, k·p interpolation between the k-points): 52 s on 4 vCPUs (AMD EPYC)."]}}